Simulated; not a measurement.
{"formula": "CuNi3S8", "space_group": "R-3", "property": "plasma frequency and Fermi velocity", "method": {"name": "r²SCAN", "program": "The DFT code and BoltzTraP2 26.3.1", "known_error": "In our tests on 28 metals, its plasma frequencies missed the measured ones by 13% in the median and were mostly too high, most of all in the magnets Fe and FeSn, at 1.7 and 2.6 times the measured."}, "notes": ["BoltzTraP2 interpolated the bands from 516 irreducible k-points. The sums over the Fermi surface are at 300 K, without spin–orbit coupling, averaged over magnetic domains. The plasma frequency is Drude's, unscreened. All electrons are taken to have one mean free path λ, which isn't calculated. Correlations that make electrons heavier are left out.", "These are the figures of the magnetic order that is given, and can change much with that order.", "The remaining notes are on the crystal's structure and ground state.", "Without a U, r²SCAN can turn an insulating sulfide or selenide with moments into a metal, as r²SCAN did GaV₄S₈ in our tests, though most such metals had no gap in HSE06 either.", "r²SCAN can give a metal moments that are too large, or that the real one lacks, and can choose the wrong order."], "caution": "The crystal's structure or ground state is in some doubt; see the notes after the results.", "structure": {"cell": {"a": 8.074, "c": 9.856}, "sites": [["Cu", "3a", 0, 0, 0], ["Ni", "9e", 0.5, 0, 0], ["S", "6c", 0, 0, 0.3946], ["S", "18f", 0.027, 0.2665, 0.8664]], "relaxed_in": "r²SCAN", "starting_structure": "a calculated one from the Materials Project"}, "values": {"plasma_frequency_eV": 2.41, "rms_fermi_velocity_1e5_m_per_s": 4.38, "resistivity_times_mean_free_path_1e-16_ohm_m2": 37.6, "lowest_plasma_frequency_eV": 2.38, "highest_plasma_frequency_eV": 2.42, "resistivity_times_mean_free_path_along_best_axis_1e-16_ohm_m2": 36.9, "resistivity_times_mean_free_path_along_worst_axis_1e-16_ohm_m2": 39.1, "spin_polarisation_of_current_percent": 38}, "ground_state": {"method": "r²SCAN", "program": "dft", "energy_above_hull_meV_per_atom": 5, "magnetic_order": "ferrimagnetic", "kind_of_order_is_decided_in_this_method": false}, "notes_on_the_results": {"notes": ["The plasma frequency is 2.42 eV in the ab plane and 2.38 along c, with a root mean square of 2.41.", "The resistivity times λ is 36.9 × 10⁻¹⁶ Ω m² in the ab plane and 39.1 along c, with a harmonic mean of 37.6.", "The mean plasma frequency is 2.00 eV for the majority spin and 1.34 eV for the minority spin, which add in squares. In these sums the two spins have 0.13 and 0.04 states per eV and atom, with root-mean-square velocities of 4.18 and 4.92 × 10⁵ m/s. With one relaxation time, the current's spin polarisation is 38%, in favour of the majority spin.", "The remaining notes are on the crystal's structure and ground state.", "The magnetic order is undecided, since most of the net moment is that of Ni spins, alone or in chains or layers, on which the other spins' couplings largely cancel, and no order was obtained that differs only in that these alternate.", "A non-collinear magnetic order, of which none was calculated, is likely to be lower.", "In its magnetic order, a distortion strains the crystal by up to 0.3%, which is averaged out in the structure that is given."]}, "run_times": {"this_property": ["r²SCAN single point with band energies, 3 runs (12 atoms, 432 k-points, spin-polarised): from 42 s (bands at 196 k-points) to 54 s (bands at 516 k-points) on 16 vCPUs (AMD EPYC), summing to 2.4 min.", "BoltzTraP2, band interpolation and Boltzmann transport, 2 runs (12 atoms, 8 bands): 5 s (196 irreducible k-points) and 6 s (516 irreducible k-points) on 4 vCPUs (AMD EPYC).", "Together these used 39 vCPU-minutes."]}}